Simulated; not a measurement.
{"formula": "Ba2MgH6", "space_group": "P-3m1", "property": "spin–orbit splittings at the band edges", "method": {"name": "r²SCAN with spin–orbit coupling", "program": "dft", "known_error": "In our tests on 11 semiconductors with no atom heavier than tellurium, r²SCAN's split-off energies were typically 5% under the measured ones (in Carrier and Wei, arXiv:cond-mat/0403409), while its gaps are usually too narrow, and its spin splittings have had only one test against measurement (Sakano et al., arXiv:1205.3005)."}, "notes": ["The bands, and so the gap, were made self-consistent with spin–orbit coupling, with no atom moved.", "The crystal has an inversion, which with time reversal keeps every level twofold, so no band's spins are split.", "Coordinates of k are in the reciprocal axes of the conventional cell.", "The remaining notes are on the crystal's structure and ground state.", "The gap in r²SCAN is typically 20 to 30% too narrow, by our tests."], "values": {"r²SCAN_gap_without_the_coupling_eV": 3.42, "r²SCAN_gap_with_the_coupling_eV": 3.43, "valence_top_at": "near k = (0.3, 0, 0.03)", "conduction_bottom_at": "K", "valence_spin_splitting_meV": 0, "valence_spin_splitting_coefficient_α_eV_Å": 0, "conduction_spin_splitting_meV": 0, "conduction_spin_splitting_coefficient_α_eV_Å": 0}, "structure": {"cell": {"a": 5.694, "c": 4.519}, "sites": [["Ba", "2d", "1/3", "2/3", 0.2672], ["Mg", "1a", 0, 0, 0], ["H", "6i", 0.171, 0.829, 0.7751]], "relaxed_in": "r²SCAN", "starting_structure": "a calculated one from the Materials Project"}, "ground_state": {"method": "r²SCAN", "program": "dft", "energy_above_hull_meV_per_atom": 0, "magnetic_order": "none"}, "notes_on_the_results": {"notes": ["Without the coupling, neither edge is a threefold level that lies clear of the other bands, so no split-off energy is given."]}, "run_times": {"this_property": ["r²SCAN+SOC single point with band energies (9 atoms, 80 k-points, with a search for the band edges over many further k-points): 5 s on 16 vCPUs (AMD EPYC)."]}}